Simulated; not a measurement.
{"formula": "Y2MnGe3", "space_group": "Pmm2", "property": "magnetic moments under pressure", "method": {"name": "r²SCAN, from cells of slightly less and more volume with the shape and atoms relaxed, at 0 K", "program": "dft", "known_error": "In our tests of r²SCAN on three strongly magnetic metals, the net moment's fall with pressure was within 12% of the measured one in two of them, but three times too small in YFe₂, and in 29 crystals whose d ln m/d ln V was 1 or more, another meta-GGA found no magnetic order in half, and typically differed by a factor of two in the rest."}, "notes": ["The remaining notes are on the crystal's structure and ground state.", "r²SCAN can give a metal moments that are too large, or that the real one lacks, and can choose the wrong order."], "caution": "The crystal's structure or ground state is in some doubt; see the notes after the results.", "structure": {"cell": {"a": 4.029, "b": 4.289, "c": 7.249}, "sites": [["Y", "1a", 0, 0, 0], ["Y", "1b", 0, 0.5, 0.5107], ["Mn", "1c", 0.5, 0, 0.3345], ["Ge", "1c", 0.5, 0, 0.6664], ["Ge", "1d", 0.5, 0.5, 0.1806], ["Ge", "1d", 0.5, 0.5, 0.8414]], "relaxed_in": "r²SCAN", "starting_structure": "a guess, made by putting other elements into a known structure and scaling its cell"}, "values": {"log_moment_slope_with_log_volume": 0.61, "hydrostatic_bulk_modulus_GPa": 76.6}, "ground_state": {"method": "r²SCAN", "program": "dft", "energy_above_hull_meV_per_atom": 133, "magnetic_order": "ferromagnetic", "kind_of_order_is_decided_in_this_method": false}, "notes_on_the_results": {"notes": ["With 2% less and more volume (steps of 0.02 in ln V), and the shape and atoms relaxed, in the same magnetic order, the pressure changes by +1.60 and −1.46 GPa, which is a bulk modulus of 76.6 GPa. Each 1% of volume changes a by 0.47%, b by 0.34% and c by 0.18%.", "The integral of the spin density's size, which is 0.74 μB per atom, changes by −1.23% when squeezed and by +1.22% when stretched, so d ln m/d ln V is 0.61. The net moment changes by −0.040 and +0.045 μB per formula unit.", "The remaining notes are on the crystal's structure and ground state.", "The magnetic order is undecided, since the lowest states are too close to rank with confidence."]}, "run_times": {"this_property": ["r²SCAN relaxation in a fixed cell, 8 runs (6 atoms, 720 k-points, spin-polarised): from 19 s (2 steps) to 37 s (3 steps) on 16 vCPUs (AMD EPYC), summing to 3.6 min."]}}